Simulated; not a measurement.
{"formula": "NbFeCoZn", "space_group": "F-43m", "property": "magnetic moments under pressure", "method": {"name": "r²SCAN, from cells of slightly less and more volume with the shape and atoms relaxed, at 0 K", "program": "dft", "known_error": "In our tests of r²SCAN on three strongly magnetic metals, the net moment's fall with pressure was within 12% of the measured one in two of them, but three times too small in YFe₂, and in 29 crystals whose d ln m/d ln V was 1 or more, another meta-GGA found no magnetic order in half, and typically differed by a factor of two in the rest."}, "notes": ["The remaining notes are on the crystal's structure and ground state.", "r²SCAN puts the magnetic metals Cr, Fe and Co too low in energy beside many of their compounds, so one that has been made can seem unstable, most of all where that element is among its competing phases.", "r²SCAN can give a metal moments that are too large, or that the real one lacks, and can choose the wrong order."], "caution": "The crystal's structure or ground state is in some doubt; see the notes after the results.", "values": {"log_moment_slope_with_log_volume": 1.84, "hydrostatic_bulk_modulus_GPa": 156}, "structure": {"cell": {"a": 5.96}, "sites": [["Nb", "4a", 0, 0, 0], ["Fe", "4c", 0.25, 0.25, 0.25], ["Co", "4d", 0.75, 0.75, 0.75], ["Zn", "4b", 0.5, 0.5, 0.5]], "relaxed_in": "r²SCAN", "starting_structure": "a calculated one from the Open Quantum Materials Database"}, "ground_state": {"method": "r²SCAN", "program": "dft", "energy_above_hull_meV_per_atom": 144, "magnetic_order": "antiferromagnetic"}, "notes_on_the_results": {"notes": ["With 2% less and more volume (steps of 0.02 in ln V), and the shape and atoms relaxed, in the same magnetic order, the pressure changes by +3.26 and −2.99 GPa, which is a bulk modulus of 156 GPa.", "The integral of the spin density's size, which is 1.07 μB per atom, changes by −3.76% when squeezed and by +3.58% when stretched, so d ln m/d ln V is 1.84.", "The remaining notes are on the crystal's structure and ground state.", "In its magnetic order, a distortion strains the crystal by up to 2.0%, which is averaged out in the structure that is given."]}, "run_times": {"this_property": ["r²SCAN relaxation in a fixed cell, 5 runs (16 atoms, 432 k-points, spin-polarised, 1 step): 16 to 52 s each on 16 vCPUs, summing to 2.8 min."]}}